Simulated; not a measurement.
{"formula": "Sr3Ga4Al2", "space_group": "C2/m", "property": "orbital make-up of the electronic states", "method": {"name": "r²SCAN, with Löwdin's projections of the states", "program": "our DFT code", "known_error": "In our tests on 61 crystals, our DFT code and VASP agreed within 0.05 eV on a centre and 1 point on a share nine times in ten, but another choice of orbitals often changes a share by 10 to 60% of itself, and typically moves a centre by 0.1 eV, or by 0.3 for an early metal's d and 0.7 for a metal's p."}, "notes": ["Our DFT code projects the states on free atoms' orbitals, made orthogonal by Löwdin's method, and our own script averages over energy, so counts and shares are approximate.", "A shell's centre is the mean energy of the middle 80% of its filled states, over all its element's atoms, and its marks are the means around their 10% and 90% points. Its count includes its share of the bonds, so a formally empty shell has one too.", "Energies are from the Fermi level, and states are counted down to −17 eV. A shell may have gaps between its marks, so its centre is a mean and needn't be a level. Weight in a distant band can pull a mark far out, and the centre too.", "Densities of states are of both spins, and are converged to about 5%, except beside narrow peaks and in dips. Those at the Fermi level are averaged over about 0.1 eV, so beside a steep edge they take in its tail.", "The rest of the states lies in shells that aren't named, such as most elements' outer s, or in no orbital, as between the atoms. Most metals' empty p shells aren't projected on, so their neighbours' counts and shares take in part of that weight.", "The empty d shell of Sr is projected on for the shares, and not for the counts.", "The d shell of Sr is wide enough to take in part of the neighbours' states, so its weight at the Fermi level can be too high."], "caution": "The crystal's structure or ground state is in some doubt; see the notes after the results.", "structure": {"cell": {"a": 11.472, "b": 4.528, "c": 8.971, "beta": 105.56}, "sites": [["Sr", "2a", 0, 0, 0], ["Sr", "4i", 0.3736, 0, 0.3124], ["Ga", "4i", 0.1031, 0, 0.4308], ["Ga", "4i", 0.2746, 0, 0.9409], ["Al", "4i", 0.3277, 0, 0.6711]], "relaxed_in": "r²SCAN", "starting_structure": "a calculated one from the Alexandria database"}, "values": {"filled_shells": {"Ga 4s": {"electrons_per_atom": 1.2, "centre_eV": -6.43, "lower_mark_eV": -8.3, "upper_mark_eV": -2.9}, "Ga 4p": {"electrons_per_atom": 2.6, "centre_eV": -2.17, "lower_mark_eV": -5.8, "upper_mark_eV": -0.5}, "Al 3p": {"electrons_per_atom": 2.3, "centre_eV": -2.76, "lower_mark_eV": -7.0, "upper_mark_eV": -0.7}}, "states_at_the_fermi_level_per_eV_per_atom": 0.36, "mean_states_per_eV_per_atom_in_ranges_from_the_fermi_level": {"−1.5 to 0 eV": 0.48, "−0.3 to 0 eV": 0.4, "0 to 0.3 eV": 0.36, "0 to 1.5 eV": 0.44}, "shares_at_the_fermi_level_percent": {"Ga 4p": 47, "Sr 4d": 33, "Al 3p": 12, "Ga 4s": 3, "the rest": 6}, "states_at_the_fermi_level_per_eV_per_atom_of_its_element": {"Sr 4d": 0.36, "Ga 4s": 0.024, "Ga 4p": 0.38, "Al 3p": 0.19}}, "ground_state": {"method": "r²SCAN", "program": "our DFT code", "energy_above_hull_meV_per_atom": 39, "magnetic_order": "none"}, "notes_on_the_results": {"notes": ["Within 1.5 eV of the Fermi level the density of states, per eV and atom and averaged over about 0.1 eV, is highest (0.72) at −1.40 eV. It stays above half of that from −2.53 to +0.23 eV, which reaches beyond those 1.5 eV. Within 1.5 eV of the Fermi level it is lowest (0.29) at the upper end of that range.", "The remaining notes are on the crystal's structure and ground state.", "Another structure of this formula, one from Alexandria in space group P-6m2, lies 26 meV per atom below the crystal."]}, "run_times": {"this_property": ["Our DFT code, r²SCAN single point with density of states, 2 runs (9 atoms, 324 k-points, 2,048-point k-mesh for the density of states): 33 to 55 s each on 16 vCPUs (AMD EPYC).", "Of these, the runs added for the analysis of the shells (methods run: r²SCAN) used 8.8 vCPU-minutes.", "Of these, the runs added for the analysis of the Fermi level (methods run: r²SCAN) used 15 vCPU-minutes.", "A calculation may also rest on runs that weren't added for it."]}}